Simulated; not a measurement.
{"formula": "BaPdTeO6", "space_group": "P312", "property": "point defect", "of": {"defect": "O vacancy"}, "method": {"name": "HSE06 supercell at one k-point, with the atoms held where r²SCAN left them after a search in PBEsol, and corrected for its size", "program": "VASP 6.6.1, with our DFT code for the band gap and the permittivities, and pydefect 0.10.1 for the correction", "known_error": "Seven anion vacancies' levels were 0.5 eV from measured ones on average."}, "notes": ["Charges from +2 to −2 were calculated, in a supercell of 72 atoms whose images lie 10.4 Å apart. There, at one mean-value k-point, away from Γ, VASP relaxed eleven defect structures with PBEsol, and then, with r²SCAN, the best at each charge that the defect held. A relaxation stops, often at its first step in the second functional, once it is predicted to gain under 4 meV more in the first or 8 meV in the second, and that gain is counted. One that runs out of steps may have up to 50 meV left. The size correction (after Kumagai and Oba) uses a static permittivity of 7.7 to 11.4 by axis.", "The remaining notes are on the crystal's structure and ground state.", "In our tests on compounds of Rh, Ir, Pd, Pt or Au with oxygen or a halogen, the gap in r²SCAN was typically 30 to 50% narrower than HSE06's, which may itself be too wide."], "caution": "Some of these results are doubtful; see the notes after them.", "structure": {"cell": {"a": 5.22, "c": 5.841}, "sites": [["Ba", "1a", 0, 0, 0], ["Pd", "1d", "1/3", "2/3", 0.5], ["Te", "1f", "2/3", "1/3", 0.5], ["O", "6l", 0.3798, 0.0095, 0.6873]], "relaxed_in": "r²SCAN", "starting_structure": "a calculated one from the Alexandria database"}, "values": {"host_band_gap_eV": 3.32, "stable_charges": [2, 1, 0, -1, -2], "transition_levels": [{"charges": "+2/+1", "above_valence_band_eV": 0.47, "below_conduction_band_eV": 2.85}, {"charges": "+1/0", "above_valence_band_eV": 2.01, "below_conduction_band_eV": 1.3}, {"charges": "0/-1", "above_valence_band_eV": 2.48, "below_conduction_band_eV": 0.84}, {"charges": "-1/-2", "above_valence_band_eV": 3.11, "below_conduction_band_eV": 0.21}]}, "ground_state": {"method": "r²SCAN", "program": "our DFT code", "energy_above_hull_meV_per_atom": 0, "magnetic_order": "none"}, "notes_on_the_results": {"notes": ["VASP then ran HSE06 on five of the defect's structures and on the perfect cell, with the atoms held. Those are the states that were stable in r²SCAN or might become so, and the hybrid hasn't tested any other charge. The valence-band top is the perfect cell's highest level, moved by r²SCAN's step from its k-point to the true top, and the gap of 3.3 eV is HSE06's by our DFT code. These values leave out spin–orbit coupling, which narrows the ground state's gap by 0.05 eV.", "As the Fermi level rises through the gap, the defect's charge goes from +2 to +1, then 0, then −1, then −2. (+2/+1) lies 0.47 eV above the valence-band top and 2.85 eV below the conduction-band bottom. (+1/0) lies 2.01 eV above the valence-band top and 1.30 eV below the conduction-band bottom. (0/−1) lies 2.48 eV above the valence-band top and 0.84 eV below the conduction-band bottom. (−1/−2) lies 3.11 eV above the valence-band top and 0.21 eV below the conduction-band bottom.", "Counting from the valence-band top, the study from r²SCAN's energies, in the same gap, has (+2/+1) at 0.70 eV; (+1/0) at 1.68 eV; (0/−1) at 2.67 eV; (−1/−2) at 3.24 eV.", "At a charge of +2, its nearest Te (at first 1.94 Å away) moves about 0.3 Å outwards, and its nearest Pd (at first 2.01 Å away) moves about 0.15 Å outwards. At a charge of +1, with one unpaired electron and 87% of the atoms' spin on one Pd and one O, its nearest Te (at first 1.94 Å away) moves about 0.25 Å outwards, and its nearest Pd (at first 2.01 Å away) moves by under 0.05 Å on average. At a charge of 0, its nearest Te (at first 1.94 Å away) moves about 0.05 Å inwards, and its nearest Pd (at first 2.01 Å away) moves about 0.1 Å inwards. At a charge of −1, with one unpaired electron and 47% of the atoms' spin on one Pd, its nearest Te (at first 1.94 Å away) moves about 0.15 Å inwards, and its nearest Pd (at first 2.01 Å away) moves by under 0.05 Å on average. At a charge of −2, its nearest Te (at first 1.94 Å away) moves about 0.2 Å inwards, and its nearest Pd (at first 2.01 Å away) moves about 0.05 Å inwards.", "That near the conduction-band bottom, and at so high a charge, (−1/−2) may not lie in the gap at all, given the error of the correction for the cell's size.", "In the study in r²SCAN, the last electron at a charge of −1 and −2 is bound hardly more deeply, if at all, than one that traps itself in the perfect crystal, which gains 0.69 eV with its self-interaction avoided. So it may belong or pass to the host, and those charges may not be stable. In such a compound of Pd, HSE06's gap may be too wide as well as too narrow, and the levels' depths err with it."]}, "run_times": {"this_property": ["Our DFT code, r²SCAN single point (9 atoms, 81 k-points): 12 s on 4 vCPUs (Intel Xeon).", "Our DFT code, HSE06 single point with band energies (9 atoms, 81 k-points, bands at 1 k-point): 19 s on 16 vCPUs (AMD EPYC).", "Our DFT code, r²SCAN single point with band energies (9 atoms, 180 k-points, bands at 4 k-points): 16 s on 4 vCPUs (Intel Xeon).", "Our DFT code, r²SCAN DFPT Γ-point phonons, permittivity and Born charges with their ground state (9 atoms, 5×5×5 k-mesh, further k-points of its own for the field's response): 25 s on 16 vCPUs (AMD EPYC).", "pydefect, finite-size charge corrections, 17 runs: 2 to 3 s each on 4 vCPUs, summing to 37 s.", "Its runs, timed or not, include those on the perfect crystal, and the semilocal search for the defect's structures."]}}